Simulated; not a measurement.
{"formula": "YCr2Al20", "space_group": "Fd-3m", "property": "surface energy and work function", "of": {"face": "(1 1 1)", "terminations": ["Y, with 3 Al at 0.57 Å beneath it as cut", "3 Al, with 3 Al at 0.24 Å and 6 Al at 0.97 Å beneath it as cut"]}, "method": {"name": "r²SCAN on a slab", "program": "dft", "known_error": "In our r²SCAN tests on four faces of Fe and Ni, work functions were 0.25 to 1.0 eV too low, and Fe's mean surface energy matched measurement; other magnets' are untested."}, "notes": ["The slab was started in the crystal's magnetic order, and no other was tried at the face.", "The surface stress is rough: in our test on one face of a metal, it went from 0.8 to 1.9 N/m with the mesh and the thickness.", "The moments are sizes, for each element's outermost atoms, however deep those lie. Each is within a sphere whose radius is about 0.4 of its atom's shortest bond, so a change in that bond at the face changes the value by that alone.", "The cut breaks 33.6 Al–Al (2.69 to 3.08 Å), 11.2 Y–Al (3.11 to 3.19 Å) and 3.4 Cr–Al (2.54 Å) bonds per nm², for the two new faces together.", "The slab's two sides differ, so its energy and stress are their means, and any pair of numbers is in the order of the terminations.", "The slab is bare and stoichiometric. A learned potential (PET-OMat) chose its cut and starting positions, from which r²SCAN relaxed it, with its middle held. A reconstruction may have been missed, and no other thickness was tried.", "The remaining notes are on the crystal's structure and ground state.", "r²SCAN puts the magnetic metals Cr, Fe and Co too low in energy beside many of their compounds, so one that has been made can seem unstable, most of all where that element is among its competing phases.", "r²SCAN can give a metal moments that are too large, or that the real one lacks, and can choose the wrong order."], "structure": {"origin_choice": 2, "cell": {"a": 14.351}, "sites": [["Y", "8a", 0.125, 0.125, 0.125], ["Cr", "16d", 0.5, 0.5, 0.5], ["Al", "16c", 0, 0, 0], ["Al", "48f", 0.4885, 0.125, 0.125], ["Al", "96g", 0.0584, 0.0584, 0.3264]], "relaxed_in": "r²SCAN", "starting_structure": "a calculated one from the Materials Project", "slab": {"atoms": 92, "thickness_A": 16.6, "surface_cell": {"a": 10.15, "b": 10.15, "gamma": 120.0}}}, "values": {"mean_surface_energy_J_per_m2": 1.0, "work_function_eV": [3.94, 4.41], "mean_tensile_surface_stress_averaged_over_directions_N_per_m": 2.3, "outer_atoms_move_out_from_slab_middle_A": [{"Y": -0.26}, {"Al": 0.0}], "moment_within_spheres_of_topmost_atoms_μB": [{"Cr": 3.1}, {"Cr": 1.64}], "their_moment_within_spheres_in_the_crystal_μB": [{"Cr": 1.74}, {"Cr": 1.74}]}, "ground_state": {"method": "r²SCAN", "program": "dft", "energy_above_hull_meV_per_atom": 10, "magnetic_order": "ferromagnetic"}, "notes_on_the_results": {"notes": ["Another cut of this face gives 1.04 J/m², as the mean of its two sides."]}, "run_times": {"this_property": ["The learned potential PET-OMat, first guess at the structure, which DFT may not use (46 atoms): 7 s on 4 vCPUs (AMD EPYC).", "The learned potential PET-OMat, screening and relaxations of candidate slabs, 5 runs: from 9 s (at most 96 atoms) to 2.7 min (at most 200 atoms, 5 faces) on 16 vCPUs, summing to 7.0 min.", "r²SCAN relaxation in a fixed cell, 6 runs (spin-polarised, cell with vacuum, 5 steps): from 2.0 min (92 atoms, 16 k-points) to 8.4 min (138 atoms, 12 k-points) on 16 vCPUs (AMD EPYC), summing to 25 min.", "r²SCAN single point, 8 runs (spin-polarised): from 1.9 min (46 atoms, 288 k-points) to 6.2 min (138 atoms, 24 k-points, cell with vacuum) on 16 vCPUs (AMD EPYC), summing to 26 min.", "r²SCAN single point (138 atoms, 24 k-points, spin-polarised, cell with vacuum): 5.1 min on 32 vCPUs (AMD EPYC).", "Together these used 18 vCPU-hours.", "These runs were for 6 cuts of its faces together."]}}